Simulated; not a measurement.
{"formula": "Cs2GdYO4", "space_group": "P-3m1", "property": "orbital make-up of the electronic states", "method": {"name": "r²SCAN, with Löwdin's projections of the states", "program": "our DFT code", "known_error": "In our tests on 61 crystals, our DFT code and VASP agreed within 0.05 eV on a centre and 1 point on a share nine times in ten, but another choice of orbitals often changes a share by 10 to 60% of itself, and typically moves a centre by 0.1 eV, or by 0.3 for an early metal's d and 0.7 for a metal's p."}, "notes": ["Our DFT code projects the states on free atoms' orbitals, made orthogonal by Löwdin's method, and our own script averages over energy, so counts and shares are approximate.", "A shell's centre is the mean energy of the middle 80% of its filled states, over all its element's atoms, and its marks are the means around their 10% and 90% points. Its count includes its share of the bonds, so a formally empty shell has one too.", "What a shell has below the lowest energy that is counted, as in the 2s bands of N, O and F, is left out, so its count can be short.", "r²SCAN puts Gd's filled 4f states about 3 eV too high, and its empty ones too low.", "Energies are from the valence-band top, and states are counted down to −12 eV, or −17 for Cs 5p. A shell may have gaps between its marks, so its centre is a mean and needn't be a level. Weight in a distant band can pull a mark far out, and the centre too.", "The shares of the highest filled and the lowest empty state are means over any states that are degenerate with them. Those within 0.3 eV can differ, since a flatter band nearby can outweigh that state.", "The empty d shell of Cs isn't projected on, so the other atoms' shares take in part of that weight.", "The d shells of Gd and Y are wide enough to take in part of the neighbours' states, so their weight in the filled states can be too high.", "These states are calculated without spin–orbit coupling, which would split Cs 5p and Gd 4f.", "The remaining notes are on the crystal's structure and ground state.", "The gap in r²SCAN is typically 20 to 30% too narrow, by our tests.", "r²SCAN can choose the wrong magnetic order, or give one to a crystal that really has none."], "caution": "Some of these results are doubtful; see the notes after them.", "structure": {"cell": {"a": 3.561, "c": 13.677}, "sites": [["Cs", "2d", "1/3", "2/3", 0.2511], ["Gd", "1a", 0, 0, 0], ["Y", "1b", 0, 0, 0.5], ["O", "2d", "1/3", "2/3", 0.5815], ["O", "2d", "1/3", "2/3", 0.9158]], "relaxed_in": "r²SCAN", "starting_structure": "a calculated one from the Open Quantum Materials Database"}, "values": {"filled_shells": {"Cs 5p": {"electrons_per_atom": 5.9, "centre_eV": -7.98, "lower_mark_eV": -9.4, "upper_mark_eV": -6.9}, "Gd 5d": {"electrons_per_atom": 1.2, "centre_eV": -1.71, "lower_mark_eV": -3.1, "upper_mark_eV": -0.8}, "Gd 4f": {"electrons_per_atom": 7.1, "centre_eV": -2.1, "lower_mark_eV": -2.3, "upper_mark_eV": -1.3}, "Y 4d": {"electrons_per_atom": 1.2, "centre_eV": -1.68, "lower_mark_eV": -3.0, "upper_mark_eV": -0.9}, "O 2p": {"electrons_per_atom": 5.1, "centre_eV": -1.2, "lower_mark_eV": -2.2, "upper_mark_eV": -0.3}}, "shares_within_0.3_eV_of_the_valence_band_top_percent": {"O 2p": 85, "Gd 4f": 10, "Gd 5d": 1, "the rest": 5}, "shares_within_0.3_eV_of_the_conduction_band_bottom_percent": {"Gd 5d": 16, "Y 4d": 13, "O 2p": 1, "the rest": 69}, "shares_of_the_highest_filled_state_percent": {"O 2p": 85, "Gd 4f": 10, "the rest": 6}, "shares_of_the_lowest_empty_state_percent": {"Gd 5d": 16, "Y 4d": 14, "O 2p": 1, "the rest": 69}}, "ground_state": {"method": "r²SCAN", "program": "our DFT code", "energy_above_hull_meV_per_atom": 2, "magnetic_order": "antiferromagnetic"}, "notes_on_the_results": {"notes": ["The highest energy at which Cs 5p holds most of the states is −6.65 eV, and the next band begins 3.90 eV above that.", "The rest of the states lies in shells that aren't named, such as most elements' outer s, or in no orbital, as between the atoms. At the conduction-band bottom it is so large that the named shells are a poor description. Most metals' empty p shells aren't projected on, so their neighbours' counts and shares take in part of that weight."]}, "run_times": {"this_property": ["Our DFT code, r²SCAN single point with density of states (16 atoms, 196 k-points, 2,304-point k-mesh for the density of states, spin-polarised): 18 min on 16 vCPUs (Intel Xeon)."]}}